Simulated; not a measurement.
{"formula": "BaLaRh4", "space_group": "F-43m", "property": "relaxed structure and formation energy", "method": {"name": "r²SCAN", "program": "dft", "known_error": "On alloys and other crystals with few anions or none in our tests, it missed measured formation enthalpies by 0.05 eV per atom and volumes by 1.5% on average. Its competing phases and elements may have used any of our builds. Put on one zero, their energies agreed within 0.13 meV per atom in nine of ten, but about one magnetic run in fifty ended in another state."}, "notes": ["A learned potential took the relaxation's first steps, and DFT finished it. No distortion of lower symmetry was looked for, except any that an order of spins or orbitals brings, so the crystal may be unstable against one.", "In our tests the cohesive energies of 22 transition metals missed by 0.4 eV per atom on average, and a compound carries its elements' errors in proportion.", "The states at the Fermi level are averaged over about 0.1 eV.", "The formation energy is relative to bcc Ba, double hcp La and fcc Rh.", "Our list of phases has no other structure of this formula, so none was compared."], "values": {"formation_energy_eV_per_atom": -0.441, "energy_above_hull_meV_per_atom": 21, "cohesive_energy_eV_per_atom": 5.06, "band_gap_eV": 0.0, "states_at_fermi_level_per_eV_per_atom": 0.74, "unenhanced_sommerfeld_coefficient_mJ_per_K2_per_mol_of_atoms": 1.75, "density_g_per_cm3": 9.85, "volume_Å3_per_atom": 19.33, "magnetic_order": "none", "dimensions_of_bonding": 3, "is_polar": false, "nearest_neighbours_Å": {"Rh–Rh": 2.73, "Ba–Rh": 3.21, "La–Rh": 3.21}, "neighbours": {"Ba": "12 Rh at 3.21 Å and 4 La at 3.35 Å", "La": "12 Rh at 3.21 Å and 4 Ba at 3.35 Å", "Rh": "6 Rh (3 at 2.73 and 3 at 2.74 Å), 3 La at 3.21 Å and 3 Ba at 3.21 Å [icosahedron]"}, "lowest_mixture_of_other_formulas": [{"formula": "BaRh2", "space_group": "P4_332", "share_of_atoms": 0.5, "formation_energy_eV_per_atom": -0.195, "structure_is_from": "our own calculations"}, {"formula": "LaRh2", "space_group": "Fd-3m", "share_of_atoms": 0.5, "formation_energy_eV_per_atom": -0.731, "structure_is_from": "the Materials Project"}], "energy_above_that_mixture_meV_per_atom": 21}, "structure": {"cell": {"a": 7.741}, "sites": [["Ba", "4a", 0, 0, 0], ["La", "4c", 0.25, 0.25, 0.25], ["Rh", "16e", 0.6247, 0.6247, 0.6247]], "relaxed_in": "r²SCAN", "before_relaxation": {"source": "a calculated one from the Alexandria database", "space_group": "F-43m", "cell": {"a": 7.815}, "sites": [["Ba", "4a", 0, 0, 0], ["La", "4c", 0.25, 0.25, 0.25], ["Rh", "16e", 0.6246, 0.6246, 0.6246]]}}, "notes_on_the_results": {"notes": ["The hull is built from a list of measured and predicted phases of these elements, in the same method. Most of those were relaxed by a learned potential and then loosely by DFT, which in a few left the potential's cell as it was. Where a further search of such a phase's structure and magnetic order ended lower and lowers the hull, that result counts.", "The relaxed crystal is itself among the listed phases, one from Alexandria.", "No lower state came from starting with parallel or opposed spins."]}, "run_times": {"relaxation_and_ground_state": ["The learned potential PET-MAD, first guess at the structure, which DFT may not use (6 atoms): 10 s on 4 vCPUs (Intel Xeon).", "r²SCAN single point, 14 runs: from 7 s (6 atoms, 7×7×7 k-mesh, light settings) to 31 s (12 atoms, 216 k-points, spin-polarised, light settings) on 4 vCPUs (AMD EPYC), summing to 3.7 min.", "r²SCAN single point, 4 runs (12 atoms, spin-polarised, light settings): from 12 s (256 k-points) to 19 s (216 k-points) on 16 vCPUs (AMD EPYC), summing to 58 s.", "r²SCAN relaxation (6 atoms, 7×7×7 k-mesh, 5 steps): 14 s on 4 vCPUs (AMD EPYC).", "r²SCAN single point with band energies (6 atoms, 7×7×7 k-mesh, bands at 72 k-points): 17 s on 4 vCPUs (AMD EPYC).", "Together these used 33 vCPU-minutes."]}}